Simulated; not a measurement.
{"formula": "La2IrPd3Ga4", "space_group": "P-4m2", "property": "surface energy and work function", "of": {"face": "(1 1 2)", "termination": "PdGa, with La2IrPdGa2 at 0.65 Å beneath it as cut"}, "method": {"name": "r²SCAN on a slab", "program": "dft", "known_error": "In our r²SCAN tests, work functions were 0.2 eV too low on average and up to 0.7 (37 faces of 16 crystals), and five elements' mean surface energies within 21% of measurement; compounds' are untested."}, "notes": ["The surface stress is rough: in our test on one face of a metal, it went from 0.8 to 1.9 N/m with the mesh and the thickness.", "The cut breaks 10.9 La–Ga (3.32 to 3.38 Å), 8.2 La–Pd (3.32 to 3.34 Å), 8.2 Pd–Ga (2.52 to 2.55 Å), 2.7 Ga–Ga (3.07 Å), 2.7 Ir–Ga (2.52 Å), 2.7 Ir–Pd (3.07 Å) and 2.7 La–Ir (3.34 Å) bonds per nm², for the two new faces together.", "The slab is bare and stoichiometric. A learned potential (PET-OMat) chose its cut and starting positions, from which r²SCAN relaxed it, with its middle held. A reconstruction may have been missed, and no other thickness was tried.", "The values leave out spin–orbit coupling."], "values": {"surface_energy_J_per_m2": 1.14, "work_function_eV": 3.8, "tensile_surface_stress_averaged_over_directions_N_per_m": 1.3, "outer_atoms_move_out_from_slab_middle_A": {"Pd": -0.44, "Ga": -0.05}}, "structure": {"cell": {"a": 4.344, "c": 10.249}, "sites": [["La", "2g", 0, 0.5, 0.2472], ["Ir", "1a", 0, 0, 0], ["Pd", "1b", 0.5, 0.5, 0], ["Pd", "2g", 0, 0.5, 0.63], ["Ga", "1c", 0.5, 0.5, 0.5], ["Ga", "1d", 0, 0, 0.5], ["Ga", "2g", 0, 0.5, 0.8758]], "relaxed_in": "r²SCAN", "starting_structure": "a calculated one from the Alexandria database", "slab": {"atoms": 40, "thickness_A": 10.5, "surface_cell": {"a": 6.14, "b": 11.95, "gamma": 90.0}}}, "ground_state": {"method": "r²SCAN", "program": "dft", "energy_above_hull_meV_per_atom": 3, "magnetic_order": "none"}, "run_times": {"this_property": ["The learned potential PET-OMat, first guess at the structure, which DFT may not use (10 atoms): 11 s on 4 vCPUs (Intel Xeon).", "The learned potential PET-OMat, screening and relaxations of candidate slabs, 3 runs (at most 112 atoms): from 26 s (1 face) to 4.9 min (13 faces) on 16 vCPUs, summing to 6.1 min.", "r²SCAN relaxation in a fixed cell, 4 runs (cell with vacuum): from 43 s (20 atoms, 81 k-points, 6 steps) to 4.4 min (40 atoms, 24 k-points, 6 steps) on 16 vCPUs (Intel Xeon), summing to 8.2 min.", "r²SCAN single point, 7 runs: from 22 s (10 atoms, 1,183 k-points) to 2.2 min (10 atoms, 1,125 k-points) on 16 vCPUs (Intel Xeon), summing to 7.8 min.", "Together these used 5.9 vCPU-hours.", "These runs were for 4 cuts of its faces together."]}}